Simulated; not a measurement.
{"formula": "CsKPtH2", "space_group": "R3m", "property": "refractive index and optical absorption", "method": {"name": "r²SCAN+rVV10 by independent particles, moved to HSE06's gap, without excitons, local fields, phonons or spin–orbit coupling", "program": "dft", "known_error": "In our tests on 54 crystals with direct gaps over 1.2 eV, it missed the refractive index measured below the gap by 3% on average, while Abbe numbers were about a quarter too high, and absorption near the edge was often only half the measured."}, "notes": ["If p, d or f levels of Pt form a band edge, spin–orbit coupling mixes them, which can brighten a weak or forbidden transition, though not one that parity forbids, and can shrink the spread between polarisations.", "The onsets share the error of HSE06's gap. In our tests on nine compounds of Pd, Pt or Ir without moments, none an oxide, fluoride or chloride, HSE06 missed the measured gap by 0.3 eV on average, either way.", "Coordinates of k are in the reciprocal axes of the conventional cell.", "The remaining notes are on the crystal's structure and ground state.", "The gap in r²SCAN+rVV10 is typically 20 to 30% too narrow, by our tests.", "With spin–orbit coupling a gap in r²SCAN+rVV10 is usually too narrow, so it needn't be nearer the real one than the gap without."], "caution": "Some of these results are doubtful; see the notes after them.", "values": {"refractive_index_at_long_wavelengths": 1.91, "electronic_permittivity": 3.63, "refractive_index_at_589_nm": 2.02, "refractive_index_at_589_nm_by_polarisation": {"across c": 2.07, "along c": 1.9}, "birefringence_at_long_wavelengths": 0.105, "birefringence_at_589_nm": 0.165, "abbe_number": 10, "onset_of_direct_absorption_at_1_per_μm_eV": 3.4, "onset_above_band_gap_eV": 0.17, "onset_of_direct_absorption_at_10_per_μm_eV": 3.53, "direct_absorption_at_589_nm_per_μm": 0, "efficiency_of_an_ideal_solar_cell_0.5_μm_thick_by_direct_absorption_percent": 1.6}, "structure": {"cell": {"a": 5.254, "c": 17.54}, "sites": [["Cs", "3a", 0, 0, 0], ["K", "3a", 0, 0, 0.4896], ["Pt", "3a", 0, 0, 0.7421], ["H", "3a", 0, 0, 0.6465], ["H", "3a", 0, 0, 0.8354]], "relaxed_in": "r²SCAN+rVV10", "starting_structure": "a calculated one from the Open Quantum Materials Database"}, "ground_state": {"method": "r²SCAN+rVV10", "program": "dft", "energy_above_hull_meV_per_atom": 44, "magnetic_order": "none"}, "notes_on_the_results": {"notes": ["Every transition is moved up by 0.79 eV, which makes the least direct gap 3.40 eV, as in HSE06. The band gap in HSE06 is 3.23 eV, and without phonons nothing is absorbed between the two.", "The transition across r²SCAN+rVV10's least direct gap, at a point near k = (0, 0.37, 0.11), is weak: its Kane energy 2|p|²/m is 0.33 eV, as a mean over polarisations (0.50 across c and 0.00 along c). The first transition at that point whose mean Kane energy is 1 eV or more lies 2.40 eV higher.", "Some polarisation reaches 1 per μm at 3.40 eV, and at 3.64 eV all of them do, a spread of 0.24 eV. By axis, it is first reached at 3.40 eV across c and 3.64 eV along c.", "Up to 10 eV, the mean ε₂, smoothed by 0.1 eV, has peaks of 5.2 at 4.0 eV, 4.2 at 5.7 eV, 3.0 at 7.1 eV and 2.4 at 8.7 eV.", "Spin–orbit coupling, which is left out, narrows the least direct gap by 0.30 eV, and may move the onsets by as much."]}, "run_times": {"this_property": ["HSE06 single point with band energies (5 atoms, 108 k-points, bands at 6 k-points): 25 s on 16 vCPUs (Intel Xeon).", "r²SCAN+rVV10 single point with independent-particle optics (5 atoms, 162 k-points, 81-point k-mesh for the optics, 50 bands, k·p interpolation between the k-points): 24 s on 4 vCPUs (Intel Xeon).", "r²SCAN+rVV10 single point with independent-particle optics (5 atoms, 162 k-points, 1 k-point for the optics, 17 empty bands): 21 s on 4 vCPUs (Intel Xeon).", "Together these used 9.7 vCPU-minutes."]}}